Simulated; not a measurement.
{"formula": "BiBO3", "space_group": "R-3c", "property": "orbital make-up of the electronic states", "method": {"name": "r²SCAN, with Löwdin's projections of the states", "program": "our DFT code", "known_error": "In our tests on 61 crystals, our DFT code and VASP agreed within 0.05 eV on a centre and 1 point on a share nine times in ten, but another choice of orbitals often changes a share by 10 to 60% of itself, and typically moves a centre by 0.1 eV, or by 0.3 for an early metal's d and 0.7 for a metal's p."}, "notes": ["Our DFT code projects the states on free atoms' orbitals, made orthogonal by Löwdin's method, and our own script averages over energy, so counts and shares are approximate.", "A shell's centre is the mean energy of the middle 80% of its filled states, over all its element's atoms, and its marks are the means around their 10% and 90% points. Its count includes its share of the bonds, so a formally empty shell has one too.", "What a shell has below the lowest energy that is counted, as in the 2s bands of N, O and F, is left out, so its count can be short.", "Energies are from the valence-band top, and states are counted down to −12 eV, or −17 for Bi 6s. A shell may have gaps between its marks, so its centre is a mean and needn't be a level. Weight in a distant band can pull a mark far out, and the centre too.", "The shares of the highest filled and the lowest empty state are means over any states that are degenerate with them. Those within 0.3 eV can differ, since a flatter band nearby can outweigh that state.", "The rest of the states lies in shells that aren't named, such as most elements' outer s, or in no orbital, as between the atoms.", "These states are calculated without spin–orbit coupling, which would split Bi 6p.", "The remaining notes are on the crystal's structure and ground state.", "With spin–orbit coupling a gap in r²SCAN is usually too narrow, so it needn't be nearer the real one than the gap without."], "caution": "The crystal's structure or ground state is in some doubt; see the notes after the results.", "values": {"filled_shells": {"Bi 6s": {"electrons_per_atom": 1.9, "centre_eV": -8.88, "lower_mark_eV": -10.9, "upper_mark_eV": -1.3}, "Bi 6p": {"electrons_per_atom": 1.2, "centre_eV": -5.12, "lower_mark_eV": -7.1, "upper_mark_eV": -2.6}, "B 2p": {"electrons_per_atom": 1.0, "centre_eV": -5.47, "lower_mark_eV": -7.2, "upper_mark_eV": -3.3}, "O 2p": {"electrons_per_atom": 5.0, "centre_eV": -4.01, "lower_mark_eV": -7.2, "upper_mark_eV": -1.6}}, "shares_within_0.3_eV_of_the_valence_band_top_percent": {"O 2p": 76, "Bi 6s": 19, "Bi 6p": 2, "B 2p": 2, "the rest": 2}, "shares_within_0.3_eV_of_the_conduction_band_bottom_percent": {"Bi 6p": 71, "O 2p": 11, "B 2p": 1, "the rest": 17}, "shares_of_the_highest_filled_state_percent": {"O 2p": 77, "Bi 6s": 20, "B 2p": 2, "the rest": 2}, "shares_of_the_lowest_empty_state_percent": {"Bi 6p": 70, "O 2p": 10, "B 2p": 1, "the rest": 19}}, "structure": {"cell": {"a": 5.116, "c": 17.255}, "sites": [["Bi", "6b", 0, 0, 0], ["B", "6a", 0, 0, 0.25], ["O", "18e", 0.2696, 0, 0.25]], "relaxed_in": "r²SCAN", "starting_structure": "a calculated one from the Open Quantum Materials Database"}, "ground_state": {"method": "r²SCAN", "program": "our DFT code", "energy_above_hull_meV_per_atom": 17, "magnetic_order": "none"}, "notes_on_the_results": {"notes": ["The remaining notes are on the crystal's structure and ground state.", "Another structure of this formula, a measured one (COD 7209481) in space group P2_1/c, lies 17 meV per atom below the crystal.", "Without spin–orbit coupling, a wide gap in r²SCAN of an oxide of Bi is typically within about 10% of the measured edge of absorption."]}, "run_times": {"this_property": ["Our DFT code, r²SCAN single point with density of states (10 atoms, 6×6×6 k-mesh, 13×13×13 k-mesh for the density of states): 9 s on 16 vCPUs (AMD EPYC)."]}}